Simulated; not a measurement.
{"reaction": "Bi(SiH3)Cl2 → BiCl2 + SiH3", "what": "Loss of SiH3 from dichloro(silyl)bismuth as a radical, in the gas", "ligands": {"SiH3": "silyl"}, "about": "Each species is calculated as one uncharged molecule in vacuum, in its lowest form found, whatever its form in a real solid, liquid or vapour. Molecules are chosen to fill series, and some have never been made.", "series": ["Loss of SiH3 from M(SiH3)Cl2 as a radical, in the gas", "Loss of X from BiCl2X as a radical, in the gas", "Loss of SiH3 from Bi(SiH3)Z2 as a radical, in the gas"], "method": {"program": "The DFT code, in Gaussian basis sets, with all electrons and scalar relativity (X2C).", "structures": "Shapes, conformers and spins were searched with the learned potential OrbMol-v2. The lowest few of each spin were then relaxed in PBE0-D3(BJ), which also gave the harmonic vibrations. That used x2c-TZVPPall on C and H, and the energies' basis on other atoms.", "energies": "Single points on those structures, each with a search for lower electronic states, in x2c-TZVPPall (quadruple zeta from K on) with added diffuse functions, and with no counterpoise correction. Open shells are unrestricted, and so is a singlet where that lowers it. Each species has the spin that is lowest in ωB97M-V, which is the main method. ωB97M(2) is a double hybrid.", "CCSD(T)": "On restricted Hartree–Fock orbitals, in x2c-TZVPPall, plus MP2's change on going to x2c-QZVPPall with added diffuse functions. Hf to Hg instead have cc-pwCVTZ-PP and cc-pwCVQZ-PP, with core potentials. The valence is correlated, with any shells just under it, and the rest is frozen. It isn't extrapolated to a complete basis.", "thermal_terms": "An ideal gas at 1 bar, of rigid rotors with PBE0-D3(BJ)'s unscaled harmonic vibrations. The entropy of modes under about 100 cm⁻¹ is damped by Grimme's formula. Only one conformer counts, so entropies and free energies of floppy molecules are rough. All the methods share these terms, and the spin–orbit shift.", "charges_and_bond_orders": "Intrinsic charges and spin populations come from the DFT code's own form of intrinsic atomic orbitals, and bond orders are Wiberg–Mayer indices in similar orbitals.", "spin_orbit_coupling": "Its shift is that of self-consistent two-component PBE0, in a triple-zeta basis with spin–orbit core potentials on heavy atoms. A light degenerate radical has its first-order lowering instead, and a free F, Cl or Br atom has its hydride's shift plus that lowering (an atom's from the DFT code's built-in PBE atom)."}, "check_against_measurements": "This reaction counts as unchecked, as the check had too few cases like it. On 36 measured main-group bond enthalpies (nearly all to H, halogens or alkyls, and none of them to Ga or In), ωB97M-V is off by a mean of 10 kJ/mol (3.1%), and passes the marks that were set beforehand.", "check_of_the_search": "Of 139 random reactions that were searched again, with 2.5 times the effort and other random starts, 0 of 263 species and 2 of 32 saddles came out over 4 kJ/mol lower. The largest fall in a barrier was 41 kJ/mol (13%). The reaction enthalpies moved by a mean of 0.1 kJ/mol (0.04%). That leaves out 1 whose repeat hadn't ended.", "products_less_reactants": {"enthalpy_at_298_K_kJ_per_mol": {"ωB97M-V": 198.8, "PBE0-D3(BJ)": 197.4, "r²SCAN-D4": 184.6, "ωB97M(2)": 201.6, "CCSD(T)": 198.3}, "agreement": "The 5 values agree on its sign. They span 17 kJ/mol, or 9% of ωB97M-V's.", "its_parts_kJ_per_mol": {"ωB97M-V electronic energy": 217.0, "spin–orbit shift": -10.4, "PBE0-D3(BJ) zero-point energy": -9.2, "heating to 298 K": 1.4}, "PBE0-D3(BJ)_entropy_at_298_K_J_per_mol_K": 153, "ωB97M-V_Gibbs_energy_at_1_bar_kJ_per_mol": {"298 K": 153, "500 K": 121, "700 K": 89}, "D3(BJ)_dispersion's_part_of_PBE0's_value_kJ_per_mol": 10.2}, "the_broken_bond_in_PBE0-D3(BJ)": {"ligand": "SiH3", "distances_Å": {"Bi–Si": 2.68}, "bond_order": 0.96, "relaxed_force_constant_N_per_m": 119, "ligand's_intrinsic_charge_e": 0.02, "ligand's_Bader_charge_e": 0.07, "electronic_energy_to_part_the_unrelaxed_fragments_kJ_per_mol": 215, "their_relaxation_afterwards_kJ_per_mol": {"the rest": 0, "the ligand": 0}}, "ceilings_on_the_rate": {"method": "A rough ceiling, as no path was searched: the equilibrium constant, times the rate at which the two products would rejoin if every collision of hard spheres 5 Å across did so, and at most kT/h. A barrier to rejoining, a change of spin or the need to line up makes the real rate lower, perhaps by powers of ten. It's the forward rate alone, in the high-pressure limit, so a small molecule at a reactor's pressure can be far slower, and a surface far faster. The rates aren't checked against measurements, and an error of 10 kJ/mol changes one 8-fold at 300 °C. The methods share their entropies, whose error can be tenfold too, and isn't in the spread.", "200 °C": {"log10_of_the_rate_per_s": {"ωB97M-V": -4.0, "PBE0-D3(BJ)": -3.8, "r²SCAN-D4": -2.4, "ωB97M(2)": -4.3, "CCSD(T)": -3.9}, "spread_across_methods_in_powers_of_ten": 1.9, "in_ωB97M-V": {"set_by": "the products' parting", "ΔH_kJ_per_mol": 197, "log10_of_the_prefactor_of_exp(−ΔH/RT)_per_s": 17.7}}, "300 °C": {"log10_of_the_rate_per_s": {"ωB97M-V": -0.2, "PBE0-D3(BJ)": 0.0, "r²SCAN-D4": 1.1, "ωB97M(2)": -0.4, "CCSD(T)": -0.1}, "spread_across_methods_in_powers_of_ten": 1.6, "in_ωB97M-V": {"set_by": "the products' parting", "ΔH_kJ_per_mol": 195, "log10_of_the_prefactor_of_exp(−ΔH/RT)_per_s": 17.6}}, "400 °C": {"log10_of_the_rate_per_s": {"ωB97M-V": 2.5, "PBE0-D3(BJ)": 2.6, "r²SCAN-D4": 3.6, "ωB97M(2)": 2.3, "CCSD(T)": 2.5}, "spread_across_methods_in_powers_of_ten": 1.3, "in_ωB97M-V": {"set_by": "the products' parting", "ΔH_kJ_per_mol": 194, "log10_of_the_prefactor_of_exp(−ΔH/RT)_per_s": 17.6}}}, "species": [{"species": "Bi(SiH3)Cl2", "name": "dichloro(silyl)bismuth", "formula": "H3BiCl2Si", "spin": "singlet", "starts_relaxed": {"by the learned potential": 24, "by DFT, until clearly higher": 4}, "in_PBE0-D3(BJ)": {"bonds_to_the_centre": [{"ligand": "SiH3", "count": 1, "distances_Å": {"Bi–Si": 2.68}, "bond_order": 0.96, "relaxed_force_constant_N_per_m": 119, "ligand's_intrinsic_charge_e": 0.02}, {"ligand": "Cl", "count": 2, "distances_Å": {"Bi–Cl": 2.446}, "bond_order": 0.83, "relaxed_force_constant_N_per_m": 188, "ligand's_intrinsic_charge_e": -0.4}], "angles_degrees": {"Cl–Bi–Cl": [99], "Cl–Bi–Si": [91]}, "centre's_charge_e": {"intrinsic": 0.79, "Bader": 1.01}, "dipole_moment_D": 3.65, "highest_filled_level_eV": -7.36, "orbital_gap_eV": 5.09, "zero_point_energy_kJ_per_mol": 69.2, "entropy_at_298_K_J_per_mol_K": 383, "strongest_harmonic_infrared_bands_[cm⁻¹,km/mol]": [[320, 58], [824, 335], [926, 69], [2206, 72], [2226, 69]], "atoms_Å": "Bi 0.000 0.000 0.000; Si -0.710 -2.220 -1.323; H -1.971 -2.703 -0.717; H -0.902 -1.890 -2.760; H 0.369 -3.232 -1.186; Cl -2.261 0.902 -0.240; Cl -0.269 -1.157 2.138"}}, {"species": "BiCl2", "name": "bismuth dichloride", "formula": "BiCl2", "spin": "doublet", "⟨S²⟩_in_ωB97M-V": 0.753, "starts_relaxed": {"by the learned potential": 8, "by DFT, until clearly higher": 3}, "in_PBE0-D3(BJ)": {"bonds_to_the_centre": [{"ligand": "Cl", "count": 2, "distances_Å": {"Bi–Cl": 2.427}, "bond_order": 0.91, "relaxed_force_constant_N_per_m": 201, "ligand's_intrinsic_charge_e": -0.38}], "angles_degrees": {"Cl–Bi–Cl": [99]}, "centre's_charge_e": {"intrinsic": 0.76, "Bader": 1.06}, "centre's_intrinsic_spin_population": 0.92, "dipole_moment_D": 3.56, "highest_filled_level_eV": -6.25, "orbital_gap_eV": 2.89, "zero_point_energy_kJ_per_mol": 4.7, "entropy_at_298_K_J_per_mol_K": 319, "strongest_harmonic_infrared_bands_[cm⁻¹,km/mol]": [[106, 2], [327, 71], [347, 27]], "atoms_Å": "Bi 0.000 0.000 0.000; Cl 1.203 -1.969 0.754; Cl -2.207 -0.580 0.827"}}, {"species": "SiH3", "name": "silyl radical", "formula": "H3Si", "smiles": "[SiH3]", "spin": "doublet", "⟨S²⟩_in_ωB97M-V": 0.751}], "run_times": ["search over shapes, conformers and spins, with the learned potential OrbMol-v2, 3 runs (3 to 7 atoms): 9 to 31 s each on 4 vCPUs (AMD EPYC).", "PBE0-D3(BJ) relaxations and vibrations, in the DFT code, 3 runs (3 to 7 atoms): 9 to 532 s each on 4 vCPUs (AMD EPYC).", "single points in four functionals, with PBE0's charges and bond orders, in the DFT code, 3 runs (3 to 7 atoms): 11 to 107 s each on 4 vCPUs (AMD EPYC).", "PBE0 single points without and with spin–orbit coupling, in the DFT code, 3 runs (3 to 7 atoms): 4 to 20 s each on 4 vCPUs (AMD EPYC).", "CCSD(T) in a triple-zeta basis, and MP2 in a quadruple-zeta one, in the DFT code (7 atoms): 23 s on 16 vCPUs (AMD EPYC).", "CCSD(T) in a triple-zeta basis, and MP2 in a quadruple-zeta one, in the DFT code (3 atoms): 29 s on 8 vCPUs (AMD EPYC).", "CCSD(T) in a triple-zeta basis, and MP2 in a quadruple-zeta one, in the DFT code (4 atoms): 4 s on 4 vCPUs (AMD EPYC).", "PBE0-D3(BJ) single points of the two unrelaxed fragments, in the DFT code (3 atoms): 12 s on 4 vCPUs (AMD EPYC)."]}